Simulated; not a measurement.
{"formula": "Mn2Ni9In", "space_group": "P4/mmm", "property": "relaxed structure and formation energy", "method": {"name": "r²SCAN", "program": "dft", "known_error": "On magnetic metals in our tests, it missed measured formation enthalpies by 0.08 eV per atom and volumes by 2% on average. Its competing phases and elements may have used any of our builds. Put on one zero, their energies agreed within 0.13 meV per atom in nine of ten, but about one magnetic run in fifty ended in another state."}, "notes": ["A learned potential took the relaxation's first steps, and DFT finished it. No distortion of lower symmetry was looked for, except any that an order of spins or orbitals brings, so the crystal may be unstable against one.", "The hull is built from a list of measured and predicted phases of these elements, in the same method. Most of those were relaxed by a learned potential and then loosely by DFT, which in a few left the potential's cell as it was.", "In our tests the cohesive energies of 22 transition metals missed by 0.4 eV per atom on average, and a compound carries its elements' errors in proportion.", "The states at the Fermi level are averaged over about 0.1 eV.", "A label such as Ni1 counts that element's sites, in the structure's order.", "Our list of phases has no other structure of this formula, so none was compared.", "r²SCAN can give a metal moments that are too large, or that the real one lacks, and can choose the wrong order."], "caution": "Some of these results are doubtful; see the notes after them.", "values": {"formation_energy_eV_per_atom": -0.14, "energy_above_hull_meV_per_atom": 32, "cohesive_energy_eV_per_atom": 4.37, "band_gap_eV": 0.0, "states_at_fermi_level_per_eV_per_atom": 0.54, "unenhanced_sommerfeld_coefficient_mJ_per_K2_per_mol_of_atoms": 1.27, "density_g_per_cm3": 8.94, "volume_Å3_per_atom": 11.66, "magnetic_order": "ferromagnetic", "kind_of_order_is_decided_in_this_method": false, "net_moment_μB_per_formula_unit": 12.04, "dimensions_of_bonding": 3, "is_polar": false, "nearest_neighbours_Å": {"Ni–Ni": 2.49, "Mn–Ni": 2.5, "Ni–In": 2.55}, "neighbours": {"Mn": "12 Ni (4 at 2.50, 4 at 2.51 and 4 at 2.55 Å) [cuboctahedron]", "Ni1": "4 In at 2.55 Å and 8 Ni at 2.63 Å [cuboctahedron]", "Ni2": "4 Mn at 2.51 Å and 8 Ni (4 at 2.51 and 4 at 2.55 Å) [cuboctahedron]", "Ni3": "8 Ni (4 at 2.49 and 4 at 2.51 Å) and 4 Mn at 2.55 Å [cuboctahedron]", "Ni4": "8 Ni (2 at 2.49, 4 at 2.55 and 2 at 2.63 Å), 2 Mn at 2.50 Å and 2 In at 2.63 Å [cuboctahedron]", "In": "12 Ni (4 at 2.55 and 8 at 2.63 Å) [cuboctahedron]"}, "shortest_distances_of_other_pairs_Å": {"Mn–Mn": 3.48, "In–In": 3.61, "Mn–In": 3.63}, "lowest_mixture_of_other_formulas": [{"formula": "MnNi3", "space_group": "Pm-3m", "share_of_atoms": 0.667, "formation_energy_eV_per_atom": -0.203, "structure_is_from": "the Materials Project"}, {"formula": "NiIn", "space_group": "P6/mmm", "share_of_atoms": 0.167, "formation_energy_eV_per_atom": -0.222, "structure_is_from": "the Materials Project"}, {"formula": "Ni", "share_of_atoms": 0.167}], "energy_above_that_mixture_meV_per_atom": 32}, "structure": {"cell": {"a": 3.609, "c": 10.746}, "sites": [["Mn", "2g", 0, 0, 0.3382], ["Ni", "1c", 0.5, 0.5, 0], ["Ni", "2e", 0, 0.5, 0.5], ["Ni", "2h", 0.5, 0.5, 0.3376], ["Ni", "4i", 0, 0.5, 0.1777], ["In", "1a", 0, 0, 0]], "relaxed_in": "r²SCAN", "before_relaxation": {"source": "a calculated one from the Alexandria database", "space_group": "P4/mmm", "cell": {"a": 3.631, "c": 10.845}, "sites": [["Mn", "2g", 0, 0, 0.3384], ["Ni", "1c", 0.5, 0.5, 0], ["Ni", "2e", 0, 0.5, 0.5], ["Ni", "2h", 0.5, 0.5, 0.3386], ["Ni", "4i", 0, 0.5, 0.1796], ["In", "1a", 0, 0, 0]]}}, "notes_on_the_results": {"notes": ["The formation energy is relative to antiferromagnetic δ-Mn (lower in r²SCAN than its usual form), ferromagnetic fcc Ni and tetragonal In.", "The relaxed crystal is itself among the listed phases, one from Alexandria.", "The magnetic order is undecided, since the lowest states are too close to rank with confidence."]}, "run_times": {"relaxation_and_ground_state": ["The learned potential PET-OMat, first guess at the structure, which DFT may not use (12 atoms): 9 s on 4 vCPUs (AMD EPYC).", "r²SCAN single point, 6 runs (12 atoms, spin-polarised): from 12 s (100 k-points) to 30 s (324 k-points, light settings) on 4 vCPUs, summing to 2.3 min.", "r²SCAN single point, 14 runs (spin-polarised): from 14 s (24 atoms, 162 k-points, light settings) to 78 s (48 atoms, 96 k-points, light settings) on 16 vCPUs (AMD EPYC), summing to 7.2 min.", "r²SCAN relaxation, 2 runs (spin-polarised, 4 steps): 14 s (12 atoms, 300 k-points) and 33 s (24 atoms, 144 k-points) on 16 vCPUs (AMD EPYC).", "r²SCAN single point with band energies (12 atoms, 784 k-points, bands at 170 k-points, spin-polarised): 24 s on 16 vCPUs (AMD EPYC).", "Together these used 2.4 vCPU-hours."]}}